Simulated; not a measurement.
{"material": "amorphous SiO₂/largely crystalline HfO₂ with an oxide layer of 50% Sn and 50% Sr", "family": "dipole layers between amorphous silica and largely crystalline hafnia", "design": {"dopant": "Sr", "codopant": "Sn", "share": 50}, "added_cations_1e14_per_cm2": {"Sn": 3.63, "Sr": 3.63}, "method": "Learned potentials made this structure. NEP89 quenched the two films, and PET-MAD relaxed them, and then, with every mass set to 25 u, melted the middle of the stack at 5000 K, held it at 3200 K for 4.5 ps, cooled it to 1400 K in 9 ps and then to 100 K, and relaxed it. r²SCAN at 500 eV (PAW, Γ point, dipole correction) then relaxed it for up to 12 steps, towards 0.12 eV/Å. Atoms tagged 0 stayed where the potentials put them, and those tagged 2 moved as one body. The undoped stacks' and crystalline oxides' values were calculated beforehand in the DFT code, with the same PAW files. A threshold shift is the vacuum step of a blank, which is the same stack with a layer of HfO₂, less this stack's.", "check_against_measurements": "This method missed its check: for six elements, differences between mean shifts were 0.32 V off, where 0.25 was allowed and predicting no change gives 0.44. That supports a large change's direction, and not its size. The other quantities are unchecked. No measured shift was compared for Sn. Measured with Sr alone, in other stacks: the most negative of five caps of unknown dose (Kirsch et al., Applied Physics Letters, 2008), whose shifts were 0.25 to 0.6 V in size (Sivasubramani et al., VLSI Symposium 2007).", "limits": "There is no silicon channel, gate metal or fixed charge, and the layer was put at the interface by hand. The potentials have no explicit long-range electrostatics. PET-MAD's energies favour large dipoles more than r²SCAN's do, so it probably exaggerates differences between layers. The slab's free faces can set its gap. The melt's height is fixed by an assumed volume for each oxide, which the added thickness mostly repeats.", "note": "This is one small glass. Its step scatters from glass to glass by 0.6 to 1.2 V, depending on the layer, so only the mean of many is a prediction. A state's shares are as the DFT code divides it among the atoms, and another division would give other shares.", "zero_of_the_shifts": "The blank only adds HfO₂ to HfO₂, which should shift nothing, yet its vacuum step lies 0.26 ± 0.05 V from that of the stack with no layer, for an unknown cause. So the zero of these shifts is unsure by about that much, and those from the blank were mostly more negative than the measured ones.", "threshold_shift_of_all_cells_V": {"mean": -0.624, "standard_error": 0.077, "cells": 123, "mean_from_the_stack_with_no_layer": -0.378}, "r2SCAN": {"vacuum_step_hafnia_less_silica_eV": -1.439, "slab_gap_eV": 3.629, "highest_filled_state_shares": {"O": 0.96, "Si": 0.0, "Hf": 0.02, "Sr": 0.0, "Sn": 0.01}, "lowest_empty_state_shares": {"O": 0.58, "Si": 0.06, "Hf": 0.02, "Sr": 0.01, "Sn": 0.33}, "threshold_shift_V": 0.665, "largest_force_left_eV_per_angstrom": 0.088, "dopants": {"Sn": {"effective_coordination_number": 5.17, "oxygen_bond_angstrom": 2.023, "share_of_its_oxygens_on_Si": 0.42, "share_of_its_oxygens_on_Hf": 0.58}, "Sr": {"effective_coordination_number": 6.62, "oxygen_bond_angstrom": 2.605, "share_of_its_oxygens_on_Si": 0.58, "share_of_its_oxygens_on_Hf": 0.46}}, "Si_O_Si_bridges": 42, "oxygens_on_one_Si": 13, "O_O_bonds": 0}, "structure_from_the_learned_potentials": {"cell_angstrom": [10.5, 10.5, 29.0], "elements": "O O O O O O Si O O O O Si O Si O O O O O O Si Si O O O Si O O Si Si O O Si O O O Si Si O O O Si O Si O Si O O O O O Si Si Si O O Si Si O Si O Si O Si O O O Si O O O Si O O O Hf O O O Hf Hf Hf O O O Hf Hf O O O O O O O O O O O Hf O O Hf O Hf O Hf O O Hf Hf O O Hf O O Hf Hf Hf O O O O O Hf Hf Hf O O O O O O Hf O O O Hf Hf O O Hf Hf O O O O Sr Sn O O Sn O O O O O Sn Sr O Sr O O Sn Sr", "tags": "10001101011011010100010001101011110100110100101110011000110110110010001012112222121121221212222111111221211221212112211222212111121221121112221211111111111111111111", "positions_angstrom": [[2.142, 7.494, 9.27], [0.661, 9.747, 8.232], [6.392, 0.08, 5.967], [7.056, 6.276, 7.857], [9.248, 0.889, 11.681], [6.566, 4.238, 9.692], [3.548, 4.322, 8.479], [4.214, 10.419, 15.981], [1.014, 5.761, 5.609], [3.479, 7.406, 11.54], [4.334, 7.88, 15.223], [2.032, 4.522, 5.908], [1.149, 3.354, 15.694], [6.092, 9.11, 9.938], [0.21, 8.219, 6.114], [8.609, 1.941, 9.434], [8.786, 9.761, 6.957], [3.715, 5.449, 9.639], [6.623, 9.384, 8.381], [3.448, 2.837, 9.126], [7.683, 5.137, 8.788], [3.559, 9.316, 15.007], [4.848, 4.446, 7.51], [6.923, 8.059, 6.032], [3.56, 4.6, 5.256], [0.62, 6.887, 9.456], [4.806, 2.767, 11.539], [0.083, 6.417, 8.02], [1.612, 10.194, 9.528], [8.781, 2.547, 7.981], [7.247, 8.141, 10.593], [0.033, 3.15, 11.102], [3.506, 9.035, 11.746], [0.99, 1.273, 12.78], [0.452, 0.403, 5.854], [0.714, 5.614, 10.418], [10.4, 6.648, 6.41], [6.131, 1.59, 6.534], [4.877, 7.916, 9.4], [9.024, 6.186, 17.997], [1.228, 3.154, 5.459], [0.694, 4.547, 11.614], [7.602, 1.926, 7.094], [0.953, 1.858, 6.42], [10.022, 7.92, 10.124], [5.069, 4.354, 5.903], [8.457, 5.876, 10.028], [2.079, 9.503, 11.013], [7.32, 2.602, 11.601], [2.431, 1.623, 7.03], [10.278, 2.245, 7.474], [0.268, 1.581, 11.414], [7.966, 1.326, 10.753], [3.51, 1.493, 8.222], [5.62, 2.829, 5.583], [5.017, 1.381, 7.688], [8.61, 7.316, 10.812], [6.139, 3.692, 11.179], [8.871, 6.285, 5.924], [3.621, 7.055, 9.91], [0.792, 0.968, 10.034], [7.275, 6.494, 6.265], [8.928, 7.315, 12.397], [2.656, 3.914, 15.404], [2.263, 4.556, 7.52], [8.531, 4.134, 7.849], [4.89, 9.63, 11.15], [10.399, 9.663, 6.786], [6.222, 5.468, 5.51], [3.064, 0.186, 9.031], [3.633, 3.022, 14.41], [7.186, 9.444, 6.846], [2.027, 9.047, 15.466], [4.002, 10.103, 23.732], [6.781, 9.566, 14.506], [9.376, 7.448, 19.543], [9.239, 2.456, 21.73], [7.499, 7.663, 23.686], [7.504, 10.105, 23.734], [5.75, 3.704, 23.314], [5.624, 2.728, 19.621], [7.501, 1.045, 22.209], [3.76, 3.896, 19.583], [7.5, 1.218, 20.148], [4.0, 2.41, 23.681], [2.018, 6.934, 15.668], [4.005, 6.29, 22.208], [9.252, 10.426, 21.92], [0.394, 7.302, 14.509], [3.999, 4.853, 23.74], [2.96, 7.03, 17.695], [2.245, 2.45, 21.729], [0.505, 4.85, 23.744], [9.247, 7.704, 21.728], [5.754, 10.427, 21.917], [2.667, 9.556, 18.832], [0.247, 8.574, 18.72], [7.432, 6.346, 20.081], [2.109, 2.564, 19.549], [2.456, 1.6, 17.867], [7.531, 3.642, 19.896], [5.754, 8.955, 23.306], [5.748, 2.453, 21.726], [4.145, 5.391, 18.22], [7.5, 4.855, 23.744], [7.213, 10.394, 18.676], [3.495, 9.572, 13.331], [0.495, 2.408, 23.684], [9.249, 3.705, 23.318], [5.904, 7.71, 19.638], [5.753, 5.174, 21.924], [4.005, 1.336, 20.026], [7.502, 6.293, 22.214], [4.064, 6.7, 19.988], [9.229, 4.682, 15.322], [2.255, 8.952, 23.307], [0.505, 6.287, 22.211], [6.375, 8.045, 15.708], [9.796, 0.164, 15.143], [2.261, 7.699, 21.722], [7.494, 2.412, 23.687], [4.009, 7.661, 23.68], [9.253, 5.178, 21.932], [2.081, 7.78, 19.375], [4.001, 1.041, 22.206], [9.184, 2.389, 19.42], [0.568, 6.484, 20.138], [7.758, 8.795, 19.712], [0.445, 1.363, 20.053], [0.51, 7.658, 23.678], [8.704, 3.511, 17.688], [2.253, 5.172, 21.921], [9.252, 8.956, 23.312], [5.911, 6.678, 17.835], [8.826, 0.891, 17.887], [0.503, 10.099, 23.737], [7.96, 0.325, 15.627], [3.987, 0.317, 18.055], [7.418, 1.798, 14.577], [2.25, 10.424, 21.918], [0.501, 1.04, 22.211], [2.251, 3.704, 23.314], [0.891, 6.044, 16.897], [5.754, 7.702, 21.722], [5.349, 9.424, 18.856], [2.713, 5.362, 14.551], [9.711, 2.66, 14.035], [9.293, 6.218, 14.065], [6.893, 0.173, 10.581], [2.234, 4.293, 11.956], [3.938, 4.153, 12.792], [5.806, 1.371, 18.099], [5.745, 4.918, 12.242], [10.258, 4.893, 12.869], [3.329, 4.322, 16.809], [7.366, 9.265, 16.971], [7.49, 5.039, 18.408], [0.637, 10.48, 17.309], [5.775, 4.142, 18.088], [0.307, 9.464, 13.316], [7.577, 6.827, 14.929], [0.498, 3.589, 18.786], [10.332, 4.454, 16.985], [5.717, 0.852, 13.03]]}, "structure_after_r2SCAN": {"cell_angstrom": [10.5, 10.5, 29.0], "elements": "O O O O O O Si O O O O Si O Si O O O O O O Si Si O O O Si O O Si Si O O Si O O O Si Si O O O Si O Si O Si O O O O O Si Si Si O O Si Si O Si O Si O Si O O O Si O O O Si O O O Hf O O O Hf Hf Hf O O O Hf Hf O O O O O O O O O O O Hf O O Hf O Hf O Hf O O Hf Hf O O Hf O O Hf Hf Hf O O O O O Hf Hf Hf O O O O O O Hf O O O Hf Hf O O Hf Hf O O O O Sr Sn O O Sn O O O O O Sn Sr O Sr O O Sn Sr", "tags": "10001101011011010100010001101011110100110100101110011000110110110010001012112222121121221212222111111221211221212112211222212111121221121112221211111111111111111111", "positions_angstrom": [[2.176, 7.485, 9.193], [0.661, 9.747, 8.232], [6.392, 0.08, 5.967], [7.056, 6.276, 7.857], [9.246, 0.864, 11.619], [6.582, 4.244, 9.684], [3.548, 4.322, 8.479], [4.379, 10.122, 15.748], [1.014, 5.761, 5.609], [3.457, 7.382, 11.479], [4.29, 7.624, 14.861], [2.032, 4.522, 5.908], [1.139, 3.082, 15.418], [6.102, 9.11, 9.93], [0.21, 8.219, 6.114], [8.57, 1.913, 9.412], [8.786, 9.761, 6.957], [3.731, 5.436, 9.639], [6.623, 9.384, 8.381], [3.448, 2.837, 9.126], [7.683, 5.137, 8.788], [3.568, 9.105, 14.816], [4.848, 4.446, 7.51], [6.923, 8.059, 6.032], [3.56, 4.6, 5.256], [0.65, 6.912, 9.425], [4.825, 2.724, 11.408], [0.083, 6.417, 8.02], [1.607, 10.202, 9.486], [8.781, 2.547, 7.981], [7.268, 8.145, 10.59], [-0.027, 3.139, 10.908], [3.478, 9.008, 11.647], [0.982, 1.286, 12.663], [0.452, 0.403, 5.854], [0.75, 5.667, 10.415], [10.4, 6.648, 6.41], [6.131, 1.59, 6.534], [4.904, 7.893, 9.376], [9.148, 5.769, 17.705], [1.228, 3.154, 5.459], [0.696, 4.475, 11.478], [7.602, 1.926, 7.094], [0.953, 1.858, 6.42], [10.046, 7.956, 10.074], [5.069, 4.354, 5.903], [8.486, 5.881, 10.003], [2.041, 9.468, 10.942], [7.34, 2.598, 11.602], [2.431, 1.623, 7.03], [10.278, 2.245, 7.474], [0.247, 1.593, 11.309], [7.937, 1.308, 10.738], [3.51, 1.493, 8.222], [5.62, 2.829, 5.583], [5.017, 1.381, 7.688], [8.64, 7.328, 10.755], [6.155, 3.667, 11.151], [8.871, 6.285, 5.924], [3.639, 7.041, 9.854], [0.785, 0.976, 9.949], [7.275, 6.494, 6.265], [9.036, 7.303, 12.318], [2.669, 3.554, 15.155], [2.263, 4.556, 7.52], [8.531, 4.134, 7.849], [4.863, 9.617, 11.096], [10.399, 9.663, 6.786], [6.222, 5.468, 5.51], [3.064, 0.186, 9.031], [3.632, 2.697, 14.128], [7.186, 9.444, 6.846], [2.091, 8.833, 15.396], [4.09, 9.683, 23.379], [6.781, 9.395, 14.179], [9.47, 7.063, 19.222], [9.327, 2.036, 21.378], [7.586, 7.243, 23.334], [7.592, 9.686, 23.382], [5.838, 3.284, 22.962], [5.708, 2.344, 19.283], [7.589, 0.625, 21.857], [3.867, 3.497, 19.267], [7.6, 0.819, 19.812], [4.088, 1.99, 23.329], [2.137, 6.697, 15.398], [4.093, 5.87, 21.856], [9.34, 10.006, 21.568], [0.517, 7.155, 14.289], [4.087, 4.433, 23.387], [3.135, 6.686, 17.364], [2.333, 2.03, 21.377], [0.593, 4.43, 23.392], [9.334, 7.284, 21.376], [5.842, 10.007, 21.565], [2.722, 9.171, 18.6], [0.329, 8.174, 18.38], [7.528, 5.93, 19.733], [2.173, 2.202, 19.217], [2.522, 1.22, 17.551], [7.604, 3.257, 19.536], [5.842, 8.535, 22.954], [5.835, 2.033, 21.374], [4.25, 4.99, 17.899], [7.588, 4.435, 23.391], [7.258, 9.992, 18.364], [3.414, 9.525, 13.214], [0.583, 1.988, 23.332], [9.336, 3.285, 22.966], [5.995, 7.291, 19.3], [5.841, 4.754, 21.572], [4.084, 0.941, 19.699], [7.589, 5.873, 21.862], [4.149, 6.274, 19.655], [9.239, 4.566, 15.163], [2.343, 8.532, 22.955], [0.593, 5.867, 21.859], [6.36, 7.853, 15.293], [9.791, -0.024, 14.862], [2.349, 7.279, 21.37], [7.582, 1.992, 23.335], [4.096, 7.241, 23.327], [9.341, 4.758, 21.58], [2.17, 7.366, 19.038], [4.089, 0.621, 21.854], [9.251, 2.002, 19.078], [0.658, 6.082, 19.789], [7.834, 8.381, 19.358], [0.518, 0.974, 19.684], [0.598, 7.238, 23.326], [8.814, 3.127, 17.349], [2.341, 4.752, 21.569], [9.34, 8.536, 22.96], [6.019, 6.236, 17.522], [8.85, 0.517, 17.551], [0.591, 9.679, 23.385], [7.974, 0.091, 15.399], [4.038, -0.074, 17.827], [7.366, 1.631, 14.498], [2.338, 10.004, 21.566], [0.588, 0.62, 21.859], [2.339, 3.284, 22.962], [1.046, 5.743, 16.611], [5.842, 7.282, 21.37], [5.414, 9.003, 18.545], [2.823, 5.047, 14.317], [9.584, 2.525, 13.875], [9.377, 6.104, 13.921], [6.859, 0.163, 10.57], [2.224, 4.099, 11.742], [3.893, 4.062, 12.653], [5.875, 0.973, 17.797], [5.713, 4.855, 12.234], [10.288, 4.765, 12.763], [3.349, 3.909, 16.559], [7.39, 8.926, 16.625], [7.561, 4.648, 18.029], [0.661, 10.152, 17.034], [5.855, 3.721, 17.717], [0.274, 9.347, 13.018], [7.58, 6.609, 14.615], [0.58, 3.258, 18.508], [10.415, 4.202, 16.747], [5.551, 0.869, 13.042]]}, "run_times": ["melt and quench of 2 cells with the learned potential PET-MAD, 64 runs (164 atoms): 2,154 to 6,388 s each on 4 vCPUs (AMD EPYC, Intel Xeon).", "r²SCAN relaxation, 127 runs (164 atoms): 113 to 1,072 s each on 16 vCPUs (AMD EPYC, Intel Xeon).", "HSE06 single point, 3 runs (164 atoms): 432 to 1,224 s each on 16 vCPUs (AMD EPYC, Intel Xeon)."]}